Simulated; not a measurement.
{"step": "Ni(EtCp)2* → Ni(cyclo[C(CHCH3)CHCHCHCH])(EtCp)* + H*", "covered_by": "C2H5*, 8 in the cell, or 4.9 a nm²", "abbreviations": {"EtCp": "ethylcyclopentadienyl, C7H9"}, "face": "NiAl(110)", "about": "Part of a network of reactions for the thermal atomic layer deposition of NiAl on itself. The slab was cut from the crystal at rev-vdW-DF2's lattice (a = 2.881 Å), and is 6.2 Å thick, with its lowest 50% of atoms held and Al and Ni outermost. In rev-vdW-DF2 it had the lowest surface energy of 8 endings of 5 low-index faces that aren't polar, each in its smallest cell, at chemical potentials midway between those of the film's equilibria with its two neighbouring solids. In rev-vdW-DF2's tests of this slab with Cl, CO and an adatom, a finer k-mesh than the energies' moved an energy of adsorption by up to 0.02 eV (1.2%), a wider cell (where the site was the same) by 0.01 eV (1.1%), and more held layers by 0.04 eV (2.9%), where the percentages are of those energies' mean size.", "method": "Plane-wave PAW DFT in our DFT code. rev-vdW-DF2 made the structures and vibrations, from starts that learned potentials proposed, and r²SCAN+rVV10, optB88-vdW and RPBE are single points on those structures. optB88-vdW is close kin to rev-vdW-DF2, so their agreement shows little. RPBE has no dispersion, so it binds large fragments too weakly, to the slab and to each other. A star marks what is adsorbed. Energies are electronic, with no zero-point energy unless they say so. PET-MAD ran with D3 dispersion. The slab is Al56Ni56, with its lowest 56 atoms held, in a cell of 1.64 nm² by 27.5 Å, with a dipole correction. Its k-mesh is 2×2 shifted for structures and 3×3 for energies, which are extrapolated from a Gaussian smearing of 0.2 eV. Each energy had a search for lower electronic states. rev-vdW-DF2's also tested for a magnet, and the other methods have spin only where it found one. In a bond or a structure the slab's atoms are marked (s) and the layer's (l), and z is from the slab's highest atom under the layer alone. Atoms count as bonded within 1.22 times the sum of their covalent radii plus 0.1 Å, and hollows of different stacking aren't told apart. Wavenumbers are with the slab held still, so by the reduced mass the stretch of a bond to one of its atoms is too low, by up to about half where that atom is much the lighter. The layer is held still too, so the stretch of a heavy atom's bond to one of its light atoms can be several times too low. The layer's copies are spectators, and whatever the equation names is added to them. Every structure has that same count, which stay whole on the slab but are arranged anew, and its energy is taken against the layer alone, as its own search arranged it, which needn't be the lowest way. What is added can squeeze the spectators into the rest of a small cell, which can cost more than on a wide face at this coverage. Only a metal atom that is added, bare or in a complex, may bond to spectators, and not if one of its ligands is their like. Any other bond to one counts as another species, and so as another step. Whether such a layer would form, or last at a process's temperature, isn't tested here. Each reactant and product is at its lowest found, in a cell of its own with the whole layer. But Ni(EtCp)2* was sought by landing the free molecule, so a lower form may lie behind a barrier. A path may pass through such a form, and the values still count from the given one.", "the_layer_alone_in_rev-vdW-DF2": {"copies_by_their_bonds": {"C to 1 Al": 5, "C to 1 Al and 1 Ni": 2, "C to 1 Ni": 1}}, "search": "The learned potential PET-MAD began 18 scans and 40 guesses with the bonds half made, tried tops in 64 further arrangements of the spectators, and refined the lowest. DFT tried 3 of its lowest paths, and a lower one may exist. Moves between sites, of the spectators too, are taken to be faster than the step.", "known_errors": ["Against 15 barriers of small molecules on Ru, Rh, Ir and NiAl, derived from measurements (three are those of functionals that match molecular beams, one of them RPBE), the mean absolute error was 0.41 eV (46% of the mean size) in rev-vdW-DF2, 0.50 (55%) in r²SCAN+rVV10, 0.35 (39%) in optB88-vdW and 0.16 (18%) in RPBE. On average rev-vdW-DF2 put the 7 from the gas 0.56 eV (77%) too low, the 5 splittings on the surface 0.29 eV (31%) too low and the 3 recombinations 0.28 eV (22%) too high. In rev-vdW-DF2, 29 differences between them of over 0.2 eV (0.87 on average) were 58% off, and 86% had the right sign. So rev-vdW-DF2 missed our pass mark (0.2 eV and 25%, with differences under 50% off and 85% right in sign). RPBE met it. Trends between faces are barely tested. No measured case had a halogen, a precursor or a large ligand, or was on Mo or a silicide.", "In all 26 whole reactions that were checked against tabulated enthalpies (of metal halides, carbonyls and RuO₄), all four methods put the way from the gaseous precursor to the film too far uphill, by a mean 1.6 to 1.9 eV a molecule (47% to 57% of the mean size). Their spread doesn't show this error, and how it's shared among the steps is unknown.", "That check is of clean faces. Among spectators only two values were checked, water's binding among O on Ru and CO's barrier to burning among O on Rh (with 0.44 of a layer, against the measured 0.5), and the mean absolute error was 0.18 eV (20% of the mean size) in rev-vdW-DF2, 0.33 (37%) in r²SCAN+rVV10, 0.18 (21%) in optB88-vdW and 0.27 (30%) in RPBE. These are too few for a pass.", "A lower arrangement may exist. A fragment that is no step's reactant has seldom had such a start.", "Of 161 random states and tops on covered faces, a search twice as long from another seed found one lower by over 0.1 eV for 29 (18%), by 1.12 eV at most, and only a higher one for 25. It found one for 1 of the 2 that had none.", "In 14 random cases with no spin in the narrower cells, VASP's r²SCAN+rVV10 gave the saddles' heights over their two ends within 0.008 eV of this program's on average (1.0% of their mean size), and 0.04 eV at worst."], "outcome": "The top is a saddle that was converged on DFT's forces, with a negative curvature along its mode. DFT relaxations from its two sides gave the structures before and after it. Those could stop at 0.05 eV/Å, so either may be a shelf and no true minimum.", "top_above_the_reactants_eV": {"covered": {"rev-vdW-DF2": 0.88, "r²SCAN+rVV10": 1.14, "optB88-vdW": 0.84, "RPBE": 1.28, "range": "0.44 eV, 43% of their mean size (0.30 eV without RPBE)"}, "clean": {"rev-vdW-DF2": 0.87, "r²SCAN+rVV10": 1.11, "optB88-vdW": 0.95, "RPBE": 1.22}}, "top_above_the_free_molecule_eV": {"covered": {"rev-vdW-DF2": 0.04, "r²SCAN+rVV10": 0.34, "optB88-vdW": -0.34, "RPBE": 1.92, "range": "2.26 eV, 342% of their mean size (0.68 eV without RPBE)", "signs": "differ"}, "clean": {"rev-vdW-DF2": -0.17, "r²SCAN+rVV10": 0.09, "optB88-vdW": -0.19, "RPBE": 1.39}}, "rise_of_the_top_from_the_clean_face_eV": {"rev-vdW-DF2": 0.21, "r²SCAN+rVV10": 0.26, "optB88-vdW": -0.16, "RPBE": 0.53, "range": "0.69 eV, 238% of their mean size (0.42 eV without RPBE)", "signs": "differ"}, "rates": {"about": "By transition-state theory, at kT/h over the highest in free energy of the top and the two sides, with no tunnelling, diffusion or count of equivalent paths. Where two fragments meet, a constant is per site, and is to be multiplied by both coverages. The adsorbate's atoms vibrate harmonically on a rigid slab, with imaginary modes and those under 50 cm⁻¹ raised to that, which understates the entropy of what is loosely bound. They leave out the layer's own vibrations and the entropy of its arrangements. The products apart have no energy here, so no rise to them is counted.", "°C": [200, 300, 400], "forward": {"rev-vdW-DF2_zero_point_change_to_the_top_eV": -0.2, "rev-vdW-DF2_prefactor_over_the_top_at_300_°C_per_s": "5.0e+12", "log10_rate_constant_per_s": {"rev-vdW-DF2": [5.5, 6.8, 7.7], "r²SCAN+rVV10": [2.7, 4.5, 5.8], "optB88-vdW": [5.8, 7.1, 8.0], "RPBE": [1.1, 3.2, 4.7], "range": [4.7, 3.9, 3.3], "range_without_RPBE": [3.1, 2.6, 2.2]}}, "from_the_gas": {"about": "Of an ideal gas that is trapped at every collision, and then either leaves or takes this step, on 15 sites a nm². It assumes a free way to where the path begins, which may be a ready hole in the layer, so the real chance may be orders of magnitude lower.", "collisions_per_site_and_s_at_10_Pa": [5200.0, 4700.0, 4300.0], "log10_chance_per_collision_if_the_way_in_is_free": {"rev-vdW-DF2": [-5.4, -5.4, -5.4], "r²SCAN+rVV10": [-8.6, -8.1, -7.6], "optB88-vdW": [-1.3, -2.0, -2.5], "RPBE": [-25.4, -22.0, -19.5], "range": [24.1, 20.0, 17.0], "range_without_RPBE": [7.3, 6.1, 5.1]}}}, "in_rev-vdW-DF2": {"apart": {"Ni(EtCp)2*": "it lies clear of the slab"}, "along_the_path": {"before": {"eV_against_the_top_on_the_structures_mesh": -0.94, "parting_C22–H23_Å": 1.11, "bonded": "it lies clear of the slab"}, "top": {"eV_against_the_top_on_the_structures_mesh": 0.0, "parting_C22–H23_Å": 1.77, "bonded": "H to 1 Ni"}, "after": {"eV_against_the_top_on_the_structures_mesh": -0.44, "parting_C22–H23_Å": 3.25, "bonded": "H to 1 Al and 2 Ni"}}, "at_the_top": {"bonds_to_the_slab_Å": {"H23–Ni(s)": [1.62]}, "own_bonds_Å": {"C2–C6": 1.53, "Ni1–C9": 2.16, "C6–C9": 1.5, "Ni1–C10": 2.16, "C9–C10": 1.43, "Ni1–C12": 2.13, "C10–C12": 1.43, "Ni1–C14": 2.11, "C12–C14": 1.43, "Ni1–C16": 2.12, "C9–C16": 1.44, "C14–C16": 1.43, "C18–C22": 1.5, "Ni1–C25": 2.35, "C22–C25": 1.39, "Ni1–C26": 2.15, "C25–C26": 1.46, "Ni1–C28": 2.04, "C26–C28": 1.42, "Ni1–C30": 2.06, "C28–C30": 1.45, "Ni1–C32": 2.22, "C25–C32": 1.45, "C30–C32": 1.41}, "bader_charge_e": 0.05, "bader_charges_e": {"Ni1": 0.66, "C2": 0.04, "C6": 0.07, "C9": -0.08, "C10": -0.11, "C12": -0.11, "C14": -0.11, "C16": -0.11, "C18": 0.02, "C22": -0.03, "C25": -0.03, "C26": -0.11, "C28": -0.1, "C30": -0.11, "C32": -0.12}, "work_function_eV": {"the_layer_alone": 4.01, "with_it": 3.57}, "moment_of_the_cell_μB": 0.93, "wavenumbers_cm-1": "659i 36 42 51 53 56 65 81 92 110 126 135 152 170 185 210 218 230 254 263 271 329 353 400 420 455 535 539 574 584 626 628 660 745 760 767 774 791 804 818 825 854 861 880 883 889 905 927 969 984 1013 1020 1030 1034 1037 1041 1048 1056 1084 1113 1185 1193 1218 1250 1258 1290 1306 1329 1334 1347 1354 1364 1373 1393 1406 1418 1424 1427 1443 1453 1461 1537 2893 2907 2938 2947 2956 3006 3010 3014 3076 3125 3126 3132 3136 3140 3150 3150 3154", "to_the_nearest_spectators_Å": ["H24–H(l) 2.07", "H33–H(l) 2.18", "H20–H(l) 2.23"], "structure_Å": "Ni1 0.00 0.00 5.26; C2 -3.19 1.40 6.69; H3 -3.23 0.73 5.82; H4 -3.26 0.78 7.59; H5 -4.09 2.04 6.66; C6 -1.92 2.26 6.68; H7 -1.94 2.93 7.55; H8 -1.92 2.91 5.79; C9 -0.64 1.48 6.70; C10 -0.39 0.24 7.38; H11 -1.12 -0.34 7.93; C12 0.97 -0.13 7.16; H13 1.46 -1.03 7.52; C14 1.58 0.88 6.35; H15 2.61 0.89 6.00; C16 0.59 1.87 6.08; H17 0.72 2.76 5.47; C18 3.08 -2.22 3.25; H19 3.64 -1.90 4.15; H20 3.83 -2.45 2.47; H21 2.55 -3.15 3.49; C22 2.15 -1.13 2.80; H23 1.85 -1.54 1.10; H24 2.64 -0.24 2.40; C25 0.87 -0.97 3.30; C26 0.11 -1.86 4.18; H27 0.49 -2.79 4.60; C28 -1.20 -1.36 4.33; H29 -2.01 -1.84 4.87; C30 -1.27 -0.09 3.65; H31 -2.14 0.56 3.59; C32 -0.01 0.16 3.05; H33 0.25 1.06 2.51; Ni(s) 1.75 -0.89 -0.38; H(l) 2.25 1.78 2.21; H(l) -1.05 2.80 2.40; H(l) 5.19 -4.15 2.02"}}, "notes": ["In RPBE the reactant lies above the free molecule at this structure, so barriers and rates from that state mean little there."], "run_times": ["a search for a fragment's layers with the learned potential PET-MAD (238 atoms): 16,288 s on 16 vCPUs (Intel Xeon).", "anneals by molecular dynamics, and relaxations with a learned potential, and not DFT (168 atoms): 111 s on one shared H100.", "relaxations with a learned potential, and not DFT (168 atoms): 2 s on one shared H100.", "rev-vdW-DF2 relaxation of a slab in our DFT code, 4 runs (168 atoms): 403 to 676 s each on 16 vCPUs (AMD EPYC, Intel Xeon).", "rev-vdW-DF2 single point on a slab in our DFT code, with a search for lower electronic states, 3 runs (168 atoms): 129 to 836 s each on 16 vCPUs (AMD EPYC, Intel Xeon).", "a search for a fragment's poses with the learned potential PET-MAD (145 atoms): 639 s on 16 vCPUs (AMD EPYC).", "a search for a step's saddles with the learned potential PET-MAD, 2 runs (145 to 201 atoms): 1,215 to 3,616 s each on 16 vCPUs (AMD EPYC).", "a search for a fragment's poses among spectators with the learned potential PET-MAD (201 atoms): 1,366 s on 16 vCPUs (Intel Xeon).", "rev-vdW-DF2 search for a saddle and its ends in our DFT code, with the learned potential PET-MAD choosing the steps (201 atoms): 6,230 s on 16 vCPUs (AMD EPYC).", "r²SCAN+rVV10 single point on a slab in our DFT code, with a search for lower electronic states (168 atoms): 371 s on 16 vCPUs (AMD EPYC).", "optB88-vdW single point on a slab in our DFT code, with a search for lower electronic states (168 atoms): 185 s on 16 vCPUs (Intel Xeon).", "RPBE single point on a slab in our DFT code, with a search for lower electronic states (168 atoms): 142 s on 16 vCPUs (Intel Xeon).", "rev-vdW-DF2 single point on a slab in our DFT code, with a search for lower electronic states (201 atoms): 434 s on 32 vCPUs (Intel Xeon).", "r²SCAN+rVV10 single point on a slab in our DFT code, with a search for lower electronic states (201 atoms): 314 s on 32 vCPUs (AMD EPYC).", "optB88-vdW single point on a slab in our DFT code, with a search for lower electronic states (201 atoms): 233 s on 32 vCPUs (AMD EPYC).", "RPBE single point on a slab in our DFT code, with a search for lower electronic states (201 atoms): 342 s on 32 vCPUs (Intel Xeon).", "rev-vdW-DF2 force constants of an adsorbate by finite differences in our DFT code, 6 runs (201 atoms): 2,257 to 5,425 s each on 16 vCPUs (AMD EPYC, Intel Xeon)."]}